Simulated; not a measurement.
{"formula": "Ag3AsSe4", "space_group": "Pmn2_1", "property": "point defect", "of": {"defect": "Se vacancy", "site": ["Se", "4b", 0.2354, 0.6292, 0.4978]}, "method": {"name": "DD-RSH-CAM supercell at one k-point, with the atoms held where r²SCAN+rVV10 left them after a search in PBEsol, and corrected for its size", "program": "VASP 6.6.1, with our DFT code for the band gap and the permittivities, and pydefect 0.10.1 for the correction", "known_error": "Seven anion vacancies' levels were 0.2 eV from measured ones on average."}, "notes": ["Only the nearest neighbours are listed, so longer bonds may be left out.", "The remaining notes are on the crystal's structure and ground state.", "r²SCAN+rVV10 puts Cu's and Ag's filled d levels too high, so such a compound's gap is typically 0.6 to 1.1 eV too narrow, and can close."], "caution": "Some of these results are doubtful; see the notes after them.", "structure": {"cell": {"a": 7.97, "b": 7.409, "c": 6.664}, "sites": [["Ag", "2a", 0, 0.1627, 0], ["Ag", "4b", 0.2001, 0.2792, 0.3701], ["As", "2a", 0, 0.7996, 0.3993], ["Se", "2a", 0, 0.0755, 0.5756], ["Se", "2a", 0, 0.8132, 0.0466], ["Se", "4b", 0.2354, 0.6292, 0.4978]], "relaxed_in": "r²SCAN+rVV10", "starting_structure": "a guess, made by putting other elements into another crystal's structure, and relaxing or resizing it with learned potentials"}, "values": {"host_band_gap_eV": 1.09, "stable_charges": [0], "further_charges_may_be_stable": true, "transition_levels": []}, "ground_state": {"method": "r²SCAN+rVV10", "program": "our DFT code", "energy_above_hull_meV_per_atom": 39, "magnetic_order": "none"}, "notes_on_the_results": {"notes": ["Those differ slightly, which adds to the error of any difference between the runs, and can by itself fail a check.", "From another starting structure this defect rearranged the whole cell, so a lower form exists, its energies are upper limits, and its levels may be wrong.", "Charges from +2 to 0 were calculated, in a supercell of 48 atoms whose images lie 10.0 Å apart. There, at one mean-value k-point, away from Γ, VASP relaxed seven defect structures with PBEsol, and then, with r²SCAN+rVV10, the best at each charge that the defect held. A relaxation stops, often at its first step in the second functional, once it is predicted to gain under 4 meV more in the first or 8 meV in the second, and that gain is counted. One that runs out of steps may have up to 50 meV left. The size correction (after Kumagai and Oba) uses a static permittivity of 11.7 to 12.9 by axis, from our DFT code's perturbation theory with r²SCAN. That functional gives this crystal a direct gap of only 0.43 eV, so the permittivity is a rough one, from a coarse k-mesh that avoids the points of high symmetry. Of two sites it is on the one that is lowest at a charge of +2, by 0.18 eV in PBEsol. Its other charges were started only there, and on another site its levels may differ.", "VASP then ran DD-RSH-CAM on one of the defect's structures and on the perfect cell, with the atoms held. Those are the states that were stable in r²SCAN or might become so, and the hybrid hasn't tested any other charge. The valence-band top is the perfect cell's highest level, moved by r²SCAN's step from its k-point to the true top, and the gap of 1.1 eV is DD-RSH-CAM's by our DFT code. DD-RSH-CAM's share of exact exchange falls from 100% at short range to 9% at long range, which is the inverse of the crystal's electronic permittivity, and is half way between at 0.4 Å.", "The defect is neutral at every Fermi level, with no level found in the gap. No positive state was found to be stable in the gap. No negative state was found to be stable in the gap.", "Counting from the valence-band top, the study from r²SCAN+rVV10's energies, in HSE06's gap of 0.9 eV, has no level in the gap.", "At a charge of 0, one Ag atom nearby moves 1.3 Å away from the site, and then has 3 Se at 2.52 to 2.65 Å and 1 Ag at 3.05 Å, while one other Ag atom moves 1.2 Å away from the site.", "It didn't settle on every site, so a lower one may have been missed. No run was made at a negative charge, since the search stops where PBEsol shows no level of the defect's own for more electrons, so such a state isn't ruled out.", "The remaining notes are on the crystal's structure and ground state.", "An estimate puts this formula's other structure higher. It rests on a stored DFT result in our DFT code's r²SCAN, shifted by a fit to the scale of our DFT code's r²SCAN+rVV10. Only the shift depends on a structure that a learned potential relaxed."]}, "run_times": {"this_property": ["Our DFT code, r²SCAN DFPT permittivity and Born charges with their ground state (16 atoms, 120 k-points, further k-points of its own for the field's response): 3.4 min on 16 vCPUs (AMD EPYC).", "Our DFT code, RPA@r²SCAN dielectric matrix at one q-point with its ground state (16 atoms, 2 k-points, 1,641 empty bands, 150 eV screening cutoff): 59 s on 16 vCPUs (AMD EPYC).", "Our DFT code, DD-RSH-CAM single point (16 atoms, 54 k-points): 6.8 min on 16 vCPUs (AMD EPYC).", "Our DFT code, DD-RSH-CAM's screened stand-in single point with band energies (16 atoms, 54 k-points, bands at 2 k-points): 7.4 min on 16 vCPUs (AMD EPYC).", "Our DFT code, r²SCAN single point, 2 runs (16 atoms): 28 s (36 k-points) and 65 s (120 k-points) on 4 vCPUs (AMD EPYC).", "Our DFT code, r²SCAN single point with band energies (16 atoms, 72 k-points, bands at 94 k-points): 37 s on 16 vCPUs (AMD EPYC).", "Our DFT code, r²SCAN single point with band energies (16 atoms, 72 k-points, bands at 11 k-points): 51 s on 4 vCPUs (AMD EPYC).", "Our DFT code, HSE06 single point with band energies (16 atoms, 54 k-points, bands at 2 k-points): 5.8 min on 16 vCPUs (AMD EPYC).", "Our DFT code, HSE06 single point (16 atoms, 54 k-points): 5.5 min on 16 vCPUs (AMD EPYC).", "Our DFT code, r²SCAN single point with band energies (16 atoms, 54 k-points, bands at 4 k-points): 28 s on 4 vCPUs (AMD EPYC).", "Our DFT code, r²SCAN DFPT permittivity and Born charges with their ground state (16 atoms, 36 k-points): 11 min on 16 vCPUs (AMD EPYC).", "Our DFT code, r²SCAN DFPT Γ-point phonons with their ground state (16 atoms, 36 k-points): 92 min on 16 vCPUs (AMD EPYC).", "pydefect, finite-size charge corrections, 5 runs: 2 to 3 s each on 4 vCPUs (AMD EPYC), summing to 13 s.", "Its runs, timed or not, include those on the perfect crystal, and the semilocal search for the defect's structures."]}}